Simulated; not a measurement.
{"formula": "Cu2MnO4", "space_group": "I4_1/amd", "property": "band gap", "method": {"name": "HSE06, without phonons or spin–orbit coupling", "program": "dft", "known_error": "In our tests on 44 magnetic insulators of 3d metals, HSE06 missed the measured gap, mostly an edge of absorption, by 0.7 eV on average, and was usually too wide."}, "notes": ["HSE06 can hold up moments and open a false gap in a compound that is really a metal, as many with one d electron or a mixed valence are.", "Coordinates of k are in the reciprocal axes of the conventional cell.", "The remaining notes are on the crystal's structure and ground state.", "r²SCAN binds monovalent Cu in oxides too weakly against divalent Cu and the metal, by about 0.1 eV for each Cu atom in our test against measurement. So it makes Cu₂O unstable against CuO and Cu, though the real one is stable.", "r²SCAN+U can choose the wrong magnetic order, or give one to a crystal that really has none."], "values": {"band_gap_eV": 1.39, "gap_type": "indirect", "valence_top_at": "zone-boundary point k = (0.5, 0, 0.5)", "conduction_bottom_at": "zone-boundary point k = (0.5, 0.5, 0.5)", "least_direct_gap_eV": 1.5, "least_direct_gap_at": "zone-boundary point k = (0.5, 0.5, 0.5)", "sizes_of_the_largest_moments_within_atomic_spheres_μB": {"Mn": 3.86}}, "structure": {"origin_choice": 2, "cell": {"a": 5.472, "c": 10.661}, "sites": [["Cu", "8c", 0, 0, 0], ["Mn", "4b", 0, 0.25, 0.375], ["O", "16h", 0, 0.0251, 0.7459]], "relaxed_in": "r²SCAN+U (U = 1.7 eV on Mn)", "starting_structure": "a calculated one from the Alexandria database"}, "ground_state": {"method": "r²SCAN+U", "program": "dft", "energy_above_hull_meV_per_atom": 165, "band_gap_eV": 0.34, "magnetic_order": "antiferromagnetic"}, "run_times": {"this_property": ["HSE06 single point with band energies (14 atoms, 75 k-points, bands at 4 k-points, spin-polarised): 62 s on 16 vCPUs (AMD EPYC)."]}}